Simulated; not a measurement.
{"series": "Ions by the loss of F from CoHₙF, in the gas", "what_changes": "the number of H ligands, n", "about": "These values are gathered from the members' own records, and the series may have further members that aren't given here. A pair of members is compared in the methods that have both. The methods disagree on it if two put it in opposite orders, each by more than any stated margin, and it's otherwise too close to tell if one is within that margin. Signs are counted likewise. A percentage is null where the mean size is within the margin. Agreement between methods doesn't show that they're right.", "quantities": [{"quantity": "the threshold at 0 K of dissociative attachment, with the electron on what is lost, in eV", "methods_and_checks": ["A threshold is the least energy that an electron has to bring for the parts at rest, with no barrier or resonance calculated, and a negative one means that the step gives out energy. Single points in PySCF, in a triple-zeta basis with diffuse functions (quadruple zeta for CCSD(T)), on ωB97X-D3(BJ) structures, with a shared spin–orbit shift and, unless the value is vertical, zero-point energy. A member may never have been made. Each ion has the lowest form that any start reached. Other isomers weren't searched for, and may lie lower. Thresholds of attachment aren't checked against measurements."], "members": [{"member": "e⁻ + CoF → Co + F⁻", "note": "The methods disagree on the spin of CoF: the quintet is lower in B2GP-PLYP-D3(BJ), by up to 0.10 eV. The relaxed CoF is taken as the triplet in every method. In ωB97M-V, CoF is a mixture of spins (⟨S²⟩ is 2.34, against 2.00 for a pure triplet), and no energy is corrected for that.", "ωB97M-V": 1.53, "PBE0-D3(BJ)": 1.31, "r²SCAN-D4": 1.41, "B2GP-PLYP-D3(BJ)": 0.91, "CCSD(T)": 1.48}, {"member": "e⁻ + CoHF → CoH + F⁻", "note": "In the reference determinant of CCSD(T), CoH is a mixture of spins (⟨S²⟩ is 2.36, against 2.00 for a pure triplet), which makes CCSD(T) and B2GP-PLYP-D3(BJ) less sure. In B2GP-PLYP-D3(BJ), CoH slid away from the electronic state that it started in.", "ωB97M-V": 1.58, "PBE0-D3(BJ)": 1.71, "r²SCAN-D4": 1.65, "B2GP-PLYP-D3(BJ)": 2.15, "CCSD(T)": 1.84}, {"member": "e⁻ + CoH2F → CoH2 + F⁻", "note": "The methods disagree on the spin of CoH2F: the quintet is lower in PBE0-D3(BJ), by up to 0.18 eV. The relaxed CoH2F is taken as the singlet in every method. CCSD(T) is unsure, since its triples move it by 0.61 eV for this value. Its own record has more doubts.", "ωB97M-V": -0.08, "PBE0-D3(BJ)": -0.23, "r²SCAN-D4": 0.48, "B2GP-PLYP-D3(BJ)": -0.01, "CCSD(T)": 0.25}], "agreement": {"margin": 0.05, "all methods": {"on_each_member's_sign": {"agree": 2, "disagree": 1}, "on_each_pair's_order": {"agree": 2, "disagree": 0, "too_close_to_tell": 1}}, "PBE0-D3(BJ) against ωB97M-V": {"on_each_member's_sign": {"agree": 3, "disagree": 0}, "on_each_pair's_order": {"agree": 2, "disagree": 0, "too_close_to_tell": 1}, "mean_difference": -0.08, "mean_absolute_difference_as_percent_of_the_mean_size": 15.7, "mean_absolute_difference_in_changes_between_members_as_percent_of_their_mean_size": 21.1}, "r²SCAN-D4 against ωB97M-V": {"on_each_member's_sign": {"agree": 2, "disagree": 1}, "on_each_pair's_order": {"agree": 2, "disagree": 0, "too_close_to_tell": 1}, "mean_difference": 0.17, "mean_absolute_difference_as_percent_of_the_mean_size": 23.5, "mean_absolute_difference_in_changes_between_members_as_percent_of_their_mean_size": 41.0}, "B2GP-PLYP-D3(BJ) against ωB97M-V": {"on_each_member's_sign": {"agree": 2, "disagree": 0, "too_close_to_tell": 1}, "on_each_pair's_order": {"agree": 2, "disagree": 0, "too_close_to_tell": 1}, "mean_difference": 0.00667, "mean_absolute_difference_as_percent_of_the_mean_size": 39.5, "mean_absolute_difference_in_changes_between_members_as_percent_of_their_mean_size": 71.7}, "CCSD(T) against ωB97M-V": {"on_each_member's_sign": {"agree": 2, "disagree": 1}, "on_each_pair's_order": {"agree": 2, "disagree": 0, "too_close_to_tell": 1}, "mean_difference": 0.18, "mean_absolute_difference_as_percent_of_the_mean_size": 20.1, "mean_absolute_difference_in_changes_between_members_as_percent_of_their_mean_size": 22.9}}}, {"quantity": "the threshold at 0 K of dissociative ionisation, in eV", "methods_and_checks": ["A threshold is the least energy that an electron has to bring for the parts at rest, with no barrier or resonance calculated, and a negative one means that the step gives out energy. Single points in PySCF, in a triple-zeta basis with diffuse functions (quadruple zeta for CCSD(T)), on ωB97X-D3(BJ) structures, with a shared spin–orbit shift and, unless the value is vertical, zero-point energy. A member may never have been made. Each ion has the lowest form that any start reached. Other isomers weren't searched for, and may lie lower. The check that follows covers only the members that are marked as within it. On 16 measured thresholds of dissociative ionisation (of halomethanes, three hydrides and three carbonyls), ωB97M-V is off by a mean of 0.25 eV (2.1%), which passes the limit of 3% that was set beforehand, as do its trends."], "members": [{"member": "e⁻ + CoF → Co⁺ + F + 2 e⁻", "note": "The methods disagree on the spin of CoF: the quintet is lower in B2GP-PLYP-D3(BJ), by up to 0.10 eV. The relaxed CoF is taken as the triplet in every method. In ωB97M-V, CoF is a mixture of spins (⟨S²⟩ is 2.34, against 2.00 for a pure triplet), and no energy is corrected for that.", "ωB97M-V": 12.12, "PBE0-D3(BJ)": 12.15, "r²SCAN-D4": 12.67, "B2GP-PLYP-D3(BJ)": 11.69, "CCSD(T)": 12.22}, {"member": "e⁻ + CoHF → CoH⁺ + F + 2 e⁻", "ωB97M-V": 12.98, "PBE0-D3(BJ)": 12.89, "r²SCAN-D4": 13.12, "B2GP-PLYP-D3(BJ)": 13.0, "CCSD(T)": 13.09}, {"member": "e⁻ + CoH2F → CoH2⁺ (rearranged) + F + 2 e⁻", "note": "CoH2⁺ has 1 new H–H contact at a bonding distance (0.79 Å). So this value isn't comparable with an intact ion's. The methods disagree on the spin of CoH2F: the quintet is lower in PBE0-D3(BJ), by up to 0.18 eV. The relaxed CoH2F is taken as the singlet in every method. ωB97M-V is 0.48 eV from CCSD(T) for this value, so the main value is unsure. Its own record has more doubts.", "ωB97M-V": 10.58, "PBE0-D3(BJ)": 10.42, "r²SCAN-D4": 11.31, "B2GP-PLYP-D3(BJ)": 10.42, "CCSD(T)": 11.06}], "agreement": {"margin": 0.05, "all methods": {"on_each_member's_sign": {"agree": 3, "disagree": 0}, "on_each_pair's_order": {"agree": 3, "disagree": 0}}, "PBE0-D3(BJ) against ωB97M-V": {"on_each_member's_sign": {"agree": 3, "disagree": 0}, "on_each_pair's_order": {"agree": 3, "disagree": 0}, "mean_difference": -0.0733, "mean_absolute_difference_as_percent_of_the_mean_size": 0.8, "mean_absolute_difference_in_changes_between_members_as_percent_of_their_mean_size": 7.9}, "r²SCAN-D4 against ωB97M-V": {"on_each_member's_sign": {"agree": 3, "disagree": 0}, "on_each_pair's_order": {"agree": 3, "disagree": 0}, "mean_difference": 0.473, "mean_absolute_difference_as_percent_of_the_mean_size": 4.0, "mean_absolute_difference_in_changes_between_members_as_percent_of_their_mean_size": 24.6}, "B2GP-PLYP-D3(BJ) against ωB97M-V": {"on_each_member's_sign": {"agree": 3, "disagree": 0}, "on_each_pair's_order": {"agree": 3, "disagree": 0}, "mean_difference": -0.19, "mean_absolute_difference_as_percent_of_the_mean_size": 1.7, "mean_absolute_difference_in_changes_between_members_as_percent_of_their_mean_size": 18.7}, "CCSD(T) against ωB97M-V": {"on_each_member's_sign": {"agree": 3, "disagree": 0}, "on_each_pair's_order": {"agree": 3, "disagree": 0}, "mean_difference": 0.23, "mean_absolute_difference_as_percent_of_the_mean_size": 1.9, "mean_absolute_difference_in_changes_between_members_as_percent_of_their_mean_size": 15.8}}}, {"quantity": "the threshold at 0 K of dissociative attachment, with the electron on what remains, in eV", "methods_and_checks": ["A threshold is the least energy that an electron has to bring for the parts at rest, with no barrier or resonance calculated, and a negative one means that the step gives out energy. Single points in PySCF, in a triple-zeta basis with diffuse functions (quadruple zeta for CCSD(T)), on ωB97X-D3(BJ) structures, with a shared spin–orbit shift and, unless the value is vertical, zero-point energy. A member may never have been made. Each ion has the lowest form that any start reached. Other isomers weren't searched for, and may lie lower. Thresholds of attachment aren't checked against measurements."], "members": [{"member": "e⁻ + CoF → Co⁻ + F", "note": "The methods disagree on the spin of CoF: the quintet is lower in B2GP-PLYP-D3(BJ), by up to 0.10 eV. The relaxed CoF is taken as the triplet in every method. In ωB97M-V, CoF is a mixture of spins (⟨S²⟩ is 2.34, against 2.00 for a pure triplet), and no energy is corrected for that.", "ωB97M-V": 3.87, "PBE0-D3(BJ)": 3.66, "r²SCAN-D4": 3.78, "B2GP-PLYP-D3(BJ)": 3.4, "CCSD(T)": 3.76}, {"member": "e⁻ + CoHF → CoH⁻ + F", "note": "The methods disagree on the spin of CoH⁻: the doublet is lower in B2GP-PLYP-D3(BJ), by up to 0.23 eV. The relaxed CoH⁻ is taken as the quartet in every method.", "ωB97M-V": 4.41, "PBE0-D3(BJ)": 4.29, "r²SCAN-D4": 4.18, "B2GP-PLYP-D3(BJ)": 4.8, "CCSD(T)": 4.55}, {"member": "e⁻ + CoH2F → CoH2⁻ + F", "note": "The methods disagree on the spin of CoH2F: the quintet is lower in PBE0-D3(BJ), by up to 0.18 eV. The relaxed CoH2F is taken as the singlet in every method. ωB97M-V is 0.42 eV from CCSD(T) for this value, so the main value is unsure. Its own record has more doubts.", "ωB97M-V": 1.8, "PBE0-D3(BJ)": 1.63, "r²SCAN-D4": 2.11, "B2GP-PLYP-D3(BJ)": 1.78, "CCSD(T)": 2.22}], "agreement": {"margin": 0.05, "all methods": {"on_each_member's_sign": {"agree": 3, "disagree": 0}, "on_each_pair's_order": {"agree": 3, "disagree": 0}}, "PBE0-D3(BJ) against ωB97M-V": {"on_each_member's_sign": {"agree": 3, "disagree": 0}, "on_each_pair's_order": {"agree": 3, "disagree": 0}, "mean_difference": -0.167, "mean_absolute_difference_as_percent_of_the_mean_size": 5.0, "mean_absolute_difference_in_changes_between_members_as_percent_of_their_mean_size": 3.4}, "r²SCAN-D4 against ωB97M-V": {"on_each_member's_sign": {"agree": 3, "disagree": 0}, "on_each_pair's_order": {"agree": 3, "disagree": 0}, "mean_difference": -0.00333, "mean_absolute_difference_as_percent_of_the_mean_size": 6.3, "mean_absolute_difference_in_changes_between_members_as_percent_of_their_mean_size": 20.7}, "B2GP-PLYP-D3(BJ) against ωB97M-V": {"on_each_member's_sign": {"agree": 3, "disagree": 0}, "on_each_pair's_order": {"agree": 3, "disagree": 0}, "mean_difference": -0.0333, "mean_absolute_difference_as_percent_of_the_mean_size": 8.7, "mean_absolute_difference_in_changes_between_members_as_percent_of_their_mean_size": 33.0}, "CCSD(T) against ωB97M-V": {"on_each_member's_sign": {"agree": 3, "disagree": 0}, "on_each_pair's_order": {"agree": 3, "disagree": 0}, "mean_difference": 0.15, "mean_absolute_difference_as_percent_of_the_mean_size": 6.6, "mean_absolute_difference_in_changes_between_members_as_percent_of_their_mean_size": 20.3}}}]}